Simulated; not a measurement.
{"series": "WOCl2* → WOCl* + Cl*, on the clean faces of conductors", "what_changes": "the face", "about": "These values are gathered from the members' own records, and the series may have further members that aren't given here. A pair of members is compared in the methods that have both. The methods disagree on it if two put it in opposite orders, each by more than any stated margin, and it's otherwise too close to tell if one is within that margin. Signs are counted likewise. A percentage is null where the mean size is within the margin. Agreement between methods doesn't show that they're right.", "quantities": [{"quantity": "the reaction's energy, in eV", "methods_and_checks": ["Plane-wave PAW DFT. rev-vdW-DF2 made the structures and vibrations, from starts that learned potentials proposed, and r²SCAN+rVV10, optB88-vdW and RPBE are single points on those structures. optB88-vdW is close kin to rev-vdW-DF2, so their agreement shows little, and RPBE has no dispersion, so it binds large fragments too weakly. A star marks what is adsorbed. Each fragment is alone in its cell on a clean face, where a film that grows is crowded and rough. Energies are electronic, with no zero-point energy unless they say so. Against 9 binding energies of H, O and small molecules on Ru, Rh and Ir, derived from measurements, the mean absolute error was 0.33 eV (29% of the mean size) in rev-vdW-DF2, 0.49 (43%) in r²SCAN+rVV10, 0.33 (29%) in optB88-vdW and 0.29 (25%) in RPBE. In rev-vdW-DF2, all of them were too strong. RPBE's error is mostly that of NH₃ and two alkanes, which it binds too weakly or not at all. In rev-vdW-DF2, 7 differences between them of over 0.2 eV (0.61 on average) were 25% off, and 100% had the right sign. So rev-vdW-DF2 missed our pass mark (0.2 eV and 25%, with differences under 50% off and 85% right in sign). Trends between faces are barely tested. No measured case had a halogen, a precursor or a large ligand, or was on Mo or a compound. In all 26 whole reactions that were checked against tabulated enthalpies (of metal halides, carbonyls and RuO₄), all four methods put the way from the gaseous precursor to the film too far uphill, by a mean 1.6 to 1.9 eV a molecule (47% to 57% of the mean size). Their spread doesn't show this error, and how it's shared among the steps is unknown."], "members": [{"member": "W(110)", "rev-vdW-DF2": -0.9, "r²SCAN+rVV10": -0.91, "optB88-vdW": -0.86, "RPBE": -0.73}, {"member": "tetragonal WSi₂(112)", "rev-vdW-DF2": -1.01, "r²SCAN+rVV10": -1.03, "optB88-vdW": -1.03, "RPBE": -1.34}], "agreement": {"margin": 0.05, "all methods but RPBE": {"on_each_member's_sign": {"agree": 2, "disagree": 0}, "on_each_pair's_order": {"agree": 1, "disagree": 0}}, "all methods": {"on_each_member's_sign": {"agree": 2, "disagree": 0}, "on_each_pair's_order": {"agree": 1, "disagree": 0}}, "r²SCAN+rVV10 against rev-vdW-DF2": {"on_each_member's_sign": {"agree": 2, "disagree": 0}, "on_each_pair's_order": {"agree": 1, "disagree": 0}, "mean_difference": -0.015, "mean_absolute_difference_as_percent_of_the_mean_size": 1.6, "mean_absolute_difference_in_changes_between_members_as_percent_of_their_mean_size": 9.1}, "optB88-vdW against rev-vdW-DF2": {"on_each_member's_sign": {"agree": 2, "disagree": 0}, "on_each_pair's_order": {"agree": 1, "disagree": 0}, "mean_difference": 0.01, "mean_absolute_difference_as_percent_of_the_mean_size": 3.1, "mean_absolute_difference_in_changes_between_members_as_percent_of_their_mean_size": 54.5}, "RPBE against rev-vdW-DF2": {"on_each_member's_sign": {"agree": 2, "disagree": 0}, "on_each_pair's_order": {"agree": 1, "disagree": 0}, "mean_difference": -0.08, "mean_absolute_difference_as_percent_of_the_mean_size": 26.2, "mean_absolute_difference_in_changes_between_members_as_percent_of_their_mean_size": 454.5}}}, {"quantity": "the barrier, as the rise from the reactants to the highest of them, the top and the products, in eV", "methods_and_checks": ["Plane-wave PAW DFT. rev-vdW-DF2 made the structures and vibrations, from starts that learned potentials proposed, and r²SCAN+rVV10, optB88-vdW and RPBE are single points on those structures. optB88-vdW is close kin to rev-vdW-DF2, so their agreement shows little, and RPBE has no dispersion, so it binds large fragments too weakly. A star marks what is adsorbed. Each fragment is alone in its cell on a clean face, where a film that grows is crowded and rough. Energies are electronic, with no zero-point energy unless they say so. Against 15 barriers of small molecules on Ru, Rh, Ir and NiAl, derived from measurements (three are those of functionals that match molecular beams, one of them RPBE), the mean absolute error was 0.41 eV (46% of the mean size) in rev-vdW-DF2, 0.50 (55%) in r²SCAN+rVV10, 0.35 (39%) in optB88-vdW and 0.16 (18%) in RPBE. On average rev-vdW-DF2 put the 7 from the gas 0.56 eV (77%) too low, the 5 splittings on the surface 0.29 eV (31%) too low and the 3 recombinations 0.28 eV (22%) too high. In rev-vdW-DF2, 29 differences between them of over 0.2 eV (0.87 on average) were 58% off, and 86% had the right sign. So rev-vdW-DF2 missed our pass mark (0.2 eV and 25%, with differences under 50% off and 85% right in sign). RPBE met it. Trends between faces are barely tested. No measured case had a halogen, a precursor or a large ligand, or was on Mo or a silicide. In all 26 whole reactions that were checked against tabulated enthalpies (of metal halides, carbonyls and RuO₄), all four methods put the way from the gaseous precursor to the film too far uphill, by a mean 1.6 to 1.9 eV a molecule (47% to 57% of the mean size). Their spread doesn't show this error, and how it's shared among the steps is unknown."], "members": [{"member": "W(110)", "rev-vdW-DF2": 0.23, "r²SCAN+rVV10": 0.25, "optB88-vdW": 0.23, "RPBE": 0.24}, {"member": "tetragonal WSi₂(112)", "rev-vdW-DF2": 0.1, "r²SCAN+rVV10": 0.1, "optB88-vdW": 0.07, "RPBE": 0.02}], "agreement": {"margin": 0.05, "all methods but RPBE": {"on_each_member's_sign": {"agree": 2, "disagree": 0}, "on_each_pair's_order": {"agree": 1, "disagree": 0}}, "all methods": {"on_each_member's_sign": {"agree": 1, "disagree": 0, "too_close_to_tell": 1}, "on_each_pair's_order": {"agree": 1, "disagree": 0}}, "r²SCAN+rVV10 against rev-vdW-DF2": {"on_each_member's_sign": {"agree": 2, "disagree": 0}, "on_each_pair's_order": {"agree": 1, "disagree": 0}, "mean_difference": 0.01, "mean_absolute_difference_as_percent_of_the_mean_size": 6.1, "mean_absolute_difference_in_changes_between_members_as_percent_of_their_mean_size": 15.4}, "optB88-vdW against rev-vdW-DF2": {"on_each_member's_sign": {"agree": 2, "disagree": 0}, "on_each_pair's_order": {"agree": 1, "disagree": 0}, "mean_difference": -0.015, "mean_absolute_difference_as_percent_of_the_mean_size": 9.1, "mean_absolute_difference_in_changes_between_members_as_percent_of_their_mean_size": 23.1}, "RPBE against rev-vdW-DF2": {"on_each_member's_sign": {"agree": 1, "disagree": 0, "too_close_to_tell": 1}, "on_each_pair's_order": {"agree": 1, "disagree": 0}, "mean_difference": -0.035, "mean_absolute_difference_as_percent_of_the_mean_size": 27.3, "mean_absolute_difference_in_changes_between_members_as_percent_of_their_mean_size": 69.2}}}]}